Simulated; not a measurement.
{"material": "amorphous W₅₆Cu₃₉P₅", "nominal_atomic_percent": {"Cu": 39.0, "P": 5.0, "W": 56.0}, "how_its_cells_were_made": "The learned potential PET-MAD-S 1.6 cooled 6 melts of about 100 atoms (starting temperature 2700 to 3100 K) at 29 to 100 K/ps, with its pressure corrected to DFT's, to 45% of their starting temperature, and then to 300 K in a few ps. VASP, in r²SCAN at one k-point, without spin, then relaxed each glass's atoms and volume at 0 K. So fast a quench leaves more disorder than a real glass has, and the composition may really crystallise or unmix.", "cell": "Number 1 of 6. One cell's values scatter about the glass's.", "atoms_in_the_cell": {"Cu": 39, "P": 5, "W": 56}, "structure": {"method": "A learned potential's quench, relaxed in r²SCAN by VASP.", "cubic_cell_side_angstrom": 11.312, "positions_angstrom": {"Cu": [[10.39, 10.36, 2.35], [1.11, 10.76, 0.83], [0.11, 0.52, 9.96], [4.47, 6.96, 9.45], [7.55, 8.1, 8.62], [10.14, 10.28, 11.26], [2.5, 1.45, 2.95], [5.46, 8.3, 7.5], [5.63, 10.56, 2.63], [0.82, 9.46, 9.81], [6.8, 0.8, 3.78], [0.96, 11.18, 3.75], [2.55, 4.93, 11.18], [0.41, 5.91, 0.54], [10.01, 3.32, 2.71], [9.92, 0.16, 7.83], [6.3, 8.96, 1.09], [9.56, 9.32, 9.0], [8.06, 2.53, 4.88], [11.24, 0.25, 5.85], [5.45, 9.53, 9.48], [3.05, 8.98, 9.03], [0.22, 1.39, 2.04], [3.37, 10.65, 1.73], [6.83, 5.9, 8.43], [4.15, 8.44, 5.56], [11.14, 9.45, 7.18], [0.91, 3.62, 1.47], [10.63, 4.13, 10.78], [10.08, 2.36, 9.24], [9.55, 0.95, 3.56], [4.18, 9.01, 0.02], [1.89, 6.85, 9.88], [5.84, 3.15, 3.97], [9.82, 2.13, 6.31], [1.46, 11.25, 8.01], [10.75, 9.41, 4.6], [8.41, 0.2, 5.61], [7.63, 9.47, 10.54]], "P": [[10.99, 8.05, 0.04], [11.21, 7.48, 8.31], [5.51, 5.01, 10.29], [3.92, 4.2, 1.66], [2.44, 1.51, 0.66]], "W": [[9.48, 6.52, 10.03], [3.14, 0.04, 10.18], [2.46, 6.71, 4.75], [9.08, 6.61, 7.14], [4.22, 2.81, 10.76], [6.17, 10.0, 5.41], [2.12, 8.94, 3.37], [11.26, 7.67, 2.52], [10.05, 4.61, 5.6], [2.39, 1.33, 5.69], [5.51, 0.01, 0.18], [7.23, 10.58, 7.8], [8.43, 0.44, 9.95], [7.71, 2.53, 2.13], [9.25, 7.16, 4.11], [4.61, 8.21, 3.0], [0.06, 7.11, 5.78], [6.94, 4.48, 6.19], [6.74, 7.25, 5.32], [6.83, 2.15, 10.97], [4.63, 5.96, 6.75], [1.62, 4.56, 6.1], [2.42, 6.08, 2.23], [4.66, 6.61, 0.95], [8.88, 8.32, 1.25], [3.28, 1.96, 8.07], [5.69, 3.53, 8.33], [1.97, 9.78, 5.87], [8.08, 4.35, 10.45], [3.88, 10.97, 4.41], [7.06, 6.89, 10.99], [9.14, 5.5, 1.43], [7.76, 1.9, 7.8], [4.94, 5.61, 4.1], [7.93, 9.46, 3.46], [0.29, 5.01, 8.41], [4.03, 10.66, 7.33], [9.0, 4.24, 7.96], [7.97, 4.85, 3.73], [8.62, 8.95, 6.16], [1.48, 2.78, 10.02], [6.29, 4.5, 1.32], [5.49, 0.82, 8.99], [2.76, 3.81, 3.83], [4.22, 3.52, 6.02], [2.02, 8.23, 0.83], [7.98, 11.15, 1.32], [0.2, 5.25, 3.49], [9.62, 1.84, 0.49], [2.34, 7.17, 7.35], [2.96, 4.58, 8.59], [6.95, 6.97, 2.51], [5.65, 1.31, 6.09], [0.41, 2.63, 4.45], [4.84, 1.83, 1.92], [0.65, 2.57, 7.45]]}}, "density": {"method": "The volume that VASP's r²SCAN gave after the learned potential's quench.", "known_error": "Against 31 measured amorphous metals it was 3% high on average, and its root-mean-square error in a change was 9%.", "g_per_cm3": 14.8}, "resistivity": {"method": "Calculated by the Kubo–Greenwood formula, in r²SCAN without spin, by our plane-wave PAW DFT code, at 500 eV on a shifted 3×3×3 mesh. The formula's delta function is broadened to a half-width of 0.1 eV at 1/e of its height. The conductivity is averaged over the axes. The structure is VASP's relaxed one, with no thermal motion, so the temperature enters only by the Fermi function. Spin–orbit coupling, localisation beyond the cell, and a real sample's impurities, voids and surfaces are left out.", "known_error": "It narrowly missed our bar on 93 measured amorphous metals with under 40% of Mn, Fe and Co. It was about 10% low on average, and the root-mean-square error of the logarithm was 26% (32% among films), against 53% for one constant. By a split made afterwards, the 71 that are based on transition metals give 21% against 28%, with 83% of clearly different pairs in the right order, where our bar is 85%. All ten that measure over 300 µΩ cm came out at 0.4 to 0.7 of that. Only one of the 93 held nitrogen, and none was a boride or phosphide of an early transition metal.", "at_300_k_microohm_cm": 148.0, "at_other_broadenings_microohm_cm": {"0.05 eV": 165.0, "0.2 eV": 150.0, "0.4 eV": 151.0}, "notes_on_the_results": {"cautions": ["Among the checked alloys that were calculated at 100 to 200 µΩ cm, one constant did as well as this method (22%), so a small difference from another such alloy may not be real."]}}, "density_of_states": {"method": "Our sums over the same levels, in r²SCAN without spin, by our plane-wave PAW DFT code, each broadened by exp(−x²/s²) with s = 0.15 eV, and counting both spins.", "known_error": "It wasn't checked against measurements. A measured Sommerfeld coefficient is larger than the bare one, by the electrons' coupling to vibrations and spins.", "at_the_fermi_level_per_ev_and_atom": 0.54}, "run_times": ["r²SCAN ground state and Kubo–Greenwood sums in our DFT code (100 atoms): 274 s on 16 vCPUs (AMD EPYC)."]}